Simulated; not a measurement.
{"formula": "Tl2SrCr2O8", "space_group": "R-3m", "property": "Bader charges", "method": {"name": "r²SCAN, with Bader's analysis of the density", "program": "our DFT code", "known_error": "In our tests on over 100 crystals, our DFT code's and VASP's mean charges of an element differed by 0.01 e in the median, and by about 0.3 e at most, in perchlorates, where our DFT code's match a calculation with all the electrons."}, "notes": ["A Bader charge is not an oxidation state: in a salt it's usually smaller, and in an alloy it also counts how the atoms share the space.", "Our own script averages the atoms' charges, and gives any maximum of the density on a bond between two like atoms of a non-metal or metalloid to those atoms.", "The values leave out spin–orbit coupling.", "The remaining notes are on the crystal's structure and ground state.", "In a chromate or an alkali metal's vanadate, the gap in r²SCAN can be too wide, as four were by 15 to 23% in our tests."], "values": {"mean_charges_e": {"Tl": 0.87, "Sr": 1.71, "Cr": 2.17, "O": -0.97}, "mean_basin_volumes_Å3": {"Tl": 25.2, "Sr": 17.4, "Cr": 7.0, "O": 15.4}}, "structure": {"cell": {"a": 5.695, "c": 21.913}, "sites": [["Tl", "6c", 0, 0, 0.2009], ["Sr", "3a", 0, 0, 0], ["Cr", "6c", 0, 0, 0.3966], ["O", "6c", 0, 0, 0.3222], ["O", "18h", 0.1576, 0.8424, 0.5787]], "relaxed_in": "r²SCAN", "starting_structure": "a calculated one from the Materials Cloud three-dimensional crystals database, as copied in the data set Massive Atomic Diversity"}, "ground_state": {"method": "r²SCAN", "program": "our DFT code", "energy_above_hull_meV_per_atom": 2, "magnetic_order": "none"}, "run_times": {"this_property": ["Our DFT code, r²SCAN single point with Bader charges (13 atoms, 196 k-points): 13 s on 4 vCPUs (AMD EPYC)."]}}